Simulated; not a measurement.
{"formula": "C16H16Cl2N4O6", "space_group": "P-1", "property": "relaxed structure and formation energy", "method": {"name": "r²SCAN+rVV10", "program": "dft", "known_error": "On molecular and organic crystals with hydrogen in our tests, none with a Hubbard U, it put 14 formation energies 0.1 eV per atom below their measured enthalpies, and made volumes 5% too small, on average. Its competing phases and elements may have used any of our builds. Put on one zero, their energies agreed within 0.13 meV per atom in nine of ten, but about one magnetic run in fifty ended in another state."}, "notes": ["The hull is built from a list of measured and predicted phases of these elements, in the same method. Most of those were relaxed by a learned potential and then loosely by DFT, which in a few left the potential's cell as it was.", "The formation energy leaves out zero-point energy, which matters with so much hydrogen, and in our tests those of compounds rich in N–H bonds lay 0.06 to 0.19 eV per atom below their measured enthalpies.", "The cohesive energy is relative to free atoms, and not to free molecules.", "An organic compound can lie far above the hull and still keep, since its bonds change only over high barriers.", "The groups are judged by their atoms' distances, and leave out bonds to metals.", "A label such as C1 counts that element's sites, in the structure's order.", "The formation energy is relative to graphite, H₂ molecules, O₂ molecules, N₂ molecules and Cl₂ molecules.", "Our list of phases has no other structure of this formula, so none was compared.", "In a crystal of molecules, the gap in r²SCAN+rVV10 was typically 35 to 45% narrower than by G₀W₀ in our tests."], "values": {"formation_energy_eV_per_atom": -0.383, "energy_above_hull_meV_per_atom": 218, "cohesive_energy_eV_per_atom": 4.92, "band_gap_eV": 2.73, "gap_is_direct": false, "least_direct_gap_eV": 2.76, "density_g_per_cm3": 1.58, "volume_Å3_per_atom": 10.31, "magnetic_order": "none", "covalent_groups_of_non_metals_per_formula_unit": {"C16H12N4O4": 1, "H2O": 2}, "dimensions_of_bonding": 0, "is_polar": false, "nearest_neighbours_Å": {"H–O": 0.98, "H–N": 1.05, "C–H": 1.08, "C–O": 1.22, "C–N": 1.33, "H–Cl": 1.99}, "neighbours": {"C1, C2 and C3": "1 N at 1.33 to 1.35 Å and 2 C at 1.38 to 1.50 Å", "C4, C5 and C7": "1 H at 1.08 Å and 2 C at 1.38 to 1.39 Å (C–C–C 119 to 120°)", "C6": "1 H at 1.08 Å, 1 N at 1.33 Å and 1 C at 1.38 Å (N–C–C 120°)", "C8": "2 O at 1.22 and 1.31 Å (125° apart) and 1 C at 1.50 Å", "H1 and H3": "1 O at 0.98 Å, facing 1 Cl at 2.15 to 2.16 Å (O–H···Cl 168 to 173°)", "H2, H5, H6 and H7": "1 C at 1.08 Å", "H4": "1 N at 1.05 Å, facing 1 Cl at 1.99 Å (N–H···Cl 174°)", "H8": "1 O at 1.02 Å, facing 1 O at 1.53 Å (O–H···O 170°)", "O1": "2 H at 0.98 Å (107° apart)", "O2": "1 H at 1.02 Å and 1 C at 1.31 Å", "O3": "1 C at 1.22 Å", "N1": "2 C at 1.33 Å (119° apart)", "N2": "1 H at 1.05 Å and 2 C at 1.33 and 1.35 Å (C–N–C 123°)", "Cl": "1 H at 1.99 Å"}, "lowest_mixture_of_other_formulas": [{"formula": "NH4HCO3", "space_group": "Pccn", "share_of_atoms": 0.341, "formation_energy_eV_per_atom": -0.965, "structure_is_from": "the Materials Project"}, {"formula": "C", "share_of_atoms": 0.307}, {"formula": "NH4Cl", "space_group": "P-43m", "share_of_atoms": 0.273, "formation_energy_eV_per_atom": -0.706, "structure_is_from": "the Materials Project"}, {"formula": "C3H3O3N3", "space_group": "C2/c", "share_of_atoms": 0.045, "formation_energy_eV_per_atom": -0.711, "structure_is_from": "the Materials Project"}, {"formula": "CO2", "space_group": "Pa-3", "share_of_atoms": 0.034, "formation_energy_eV_per_atom": -1.384, "structure_is_from": "the Materials Project"}], "energy_above_that_mixture_meV_per_atom": 218}, "measured": ["Measured at 213 K: a = 6.857 Å, b = 8.576 Å, c = 9.187 Å, α = 63.40°, β = 81.94° and γ = 87.47° (Wang and Stoeckli-Evans, Acta Crystallographica C, 2012; COD 2018632). The relaxed volume is 5.1% smaller. In the measured cell, the relaxed fractional coordinates put every atom but H within 0.11 Å of its measured place, and every H within 0.25 Å. A measured place of H is often rough, above all where it was found with X-rays, which hardly see H and put it too near the atom that it is bonded to.", "Measured: volume 10.87 Å³/atom (213 K, diffraction)."], "structure": {"cell": {"a": 6.676, "b": 8.557, "c": 8.869, "alpha": 64.2, "beta": 84.25, "gamma": 89.13}, "sites": [["C", "2i", 0.0906, 0.0908, 0.3438], ["C", "2i", 0.1797, 0.1957, 0.1689], ["C", "2i", 0.1787, 0.9443, 0.4628], ["C", "2i", 0.1972, 0.3748, 0.0985], ["C", "2i", 0.2836, 0.4649, 0.933], ["C", "2i", 0.3212, 0.196, 0.9146], ["C", "2i", 0.3485, 0.3743, 0.8411], ["C", "2i", 0.3876, 0.8911, 0.4289], ["H", "2i", 0.1095, 0.3244, 0.5917], ["H", "2i", 0.1457, 0.4422, 0.1732], ["H", "2i", 0.1918, 0.4786, 0.4197], ["H", "2i", 0.215, -0.0214, 0.1252], ["H", "2i", 0.2978, 0.6056, 0.8752], ["H", "2i", 0.3598, 0.1161, 0.8494], ["H", "2i", 0.4139, 0.4401, 0.7122], ["H", "2i", 0.4269, 0.2931, 0.4917], ["O", "2i", 0.2113, 0.3566, 0.4947], ["O", "2i", 0.4265, 0.7321, 0.532], ["O", "2i", 0.4922, 0.007, 0.6823], ["N", "2i", 0.086, 0.8555, 0.6164], ["N", "2i", 0.2393, 0.1133, 0.0737], ["Cl", "2i", 0.1411, 0.7274, 0.2179]], "relaxed_in": "r²SCAN+rVV10", "before_relaxation": {"source": "a measured one from the Crystallography Open Database", "space_group": "P-1", "cell": {"a": 6.857, "b": 8.576, "c": 9.187, "alpha": 63.4, "beta": 81.94, "gamma": 87.47}, "sites": [["C", "2i", 0.0894, 0.0902, 0.346], ["C", "2i", 0.1771, 0.1977, 0.1717], ["C", "2i", 0.1788, 0.9478, 0.4621], ["C", "2i", 0.1985, 0.3759, 0.1032], ["C", "2i", 0.2803, 0.4666, 0.9387], ["C", "2i", 0.3079, 0.1993, 0.9199], ["C", "2i", 0.3365, 0.3767, 0.8475], ["C", "2i", 0.3865, 0.8959, 0.4252], ["H", "2i", 0.13, 0.336, 0.577], ["H", "2i", 0.1587, 0.4359, 0.1661], ["H", "2i", 0.195, 0.456, 0.435], ["H", "2i", 0.212, 0, 0.12], ["H", "2i", 0.297, 0.5885, 0.8903], ["H", "2i", 0.3431, 0.1367, 0.8586], ["H", "2i", 0.3936, 0.4363, 0.7373], ["H", "2i", 0.456, 0.289, 0.489], ["O", "2i", 0.2161, 0.3564, 0.4999], ["O", "2i", 0.4272, 0.7378, 0.53], ["O", "2i", 0.4998, 0.0051, 0.6889], ["N", "2i", 0.0886, 0.8578, 0.6152], ["N", "2i", 0.2298, 0.1153, 0.0778], ["Cl", "2i", 0.1435, 0.7285, 0.2208]]}}, "notes_on_the_results": {"notes": ["DFT reaches this structure both by itself and after a learned potential has taken the relaxation's first steps. No distortion of lower symmetry was looked for, except any that an order of spins or orbitals brings, so the crystal may be unstable against one.", "Its volume ends 5% smaller than in the measured structure from which it began. The calculation leaves out thermal and zero-point expansion.", "The strongest bonds, judged by their lengths, form separate C₁₆H₁₂O₄N₄ and H₂O groups and single Cl atoms, and the shortest contact between those is H–O at 1.53 Å. Between atoms other than H it is O–O at 2.54 Å.", "No moments survive from a start with parallel spins.", "The band gap is indirect, from Γ to the zone-boundary point k = (0, 0.5, 0). The least direct gap lies at a point near k = (0.02, 0.29, 0.07). Here k is in the reciprocal axes of the conventional cell."]}, "run_times": {"relaxation_and_ground_state": ["The learned potential PET-MAD, first guess at the structure, which DFT may not use (44 atoms): 21 s on 4 vCPUs (Intel Xeon).", "r²SCAN+rVV10 single point, 2 runs (44 atoms, 24 k-points, spin-polarised): 9 to 13 s each on 16 vCPUs (AMD EPYC).", "r²SCAN+rVV10 relaxation, 4 runs (44 atoms): from 11 s (36 k-points, 2 steps) to 30 s (24 k-points, 14 steps) on 16 vCPUs (AMD EPYC), summing to 80 s.", "r²SCAN+rVV10 single point with band energies, 2 runs (44 atoms, 36 k-points): 18 s (bands at 45 k-points) and 26 s (bands at 106 k-points) on 16 vCPUs (AMD EPYC).", "Together these used 40 vCPU-minutes."]}}